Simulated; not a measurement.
{"material": "amorphous Al₈₃Nb₁₇ oxide", "family": "optical oxide films and glasses", "design": {"base": "Al", "second": "Nb", "second_percent": 17, "third": null, "third_percent": 0, "fourth": null, "fourth_percent": 0}, "nominal_atomic_percent": {"Al": 31.09, "Nb": 6.37, "O": 62.55}, "method": "One cell of this glass, which learned potentials quenched from the melt and DFT then relaxed. One cell's values scatter about the glass's. Springs kept the hot anions from pairing. So fast a quench leaves more disorder than a real glass has, and the composition may really crystallise or unmix. VASP then calculated the cells in r²SCAN+rVV10 at one k-point, without spin. A cell counts as relaxed if no force is over 0.15 eV/Å. A learned potential proposes how the ions follow a strain or a field, and directions in which it slides are pinned. That can leave one cell's modulus a fifth too high. The moduli are Voigt's averages, an upper bound. Neighbours are counted within 1.32 times the cation's usual distance to its three nearest anions, and their means are over the cations. The mean bond length averages each kind of bond's median. The formation energy is from the elements' crystals and molecules, whose runs had their own cutoff and k-meshes, with no correction. The electrons' responses are plain r²SCAN's. The spectrum is of independent electrons on a finer mesh, with the empty bands raised by HSE06's shift. Tauc's line is fitted where α is 30,000 to 200,000 per cm, and no gap is given where it ends well below the cells' lowest transitions. The index is at 633 nm, from ε∞ in a finite field, with that spectrum's dispersion.", "check_against_measurements": {"summary": "Against measurements on dense films and bulk glasses of oxides and oxynitrides, this method's mean error, and its root-mean-square error in a change, were: density 1% low and 5% (45 cases); Young's modulus 18% low and 21% (29 cases); index 1% high and 3% (34 cases); dielectric constant κ 3% low and 37% (76 cases); Tauc gap 13% low and 23% (31 cases, and 1 with no value). Over amorphous materials of all sorts, they were 1% high and 2% for 50 bond lengths, and 1% high and 13% for 53 coordination numbers. No formation energy or thermal conductivity was compared.", "properties": {"density": {"bar": "met", "least_change_taken_as_resolved": "12%"}, "Young's modulus": {"bar": "missed, with an error in a change of 21% (23% among films), against a bar of 11% and 64% for predicting no change", "least_change_taken_as_resolved": "26%"}, "refractive index": {"bar": "missed, with an error in a change of 4.1% among films, against a bar of 3.5% and 19% for predicting no change", "least_change_taken_as_resolved": "7%"}, "dielectric constant κ": {"bar": "missed, with an error in a change of 37% (45% among films), against a bar of 15% and 90% for predicting no change", "least_change_taken_as_resolved": "57%"}, "Tauc gap": {"bar": "missed, with an error in a change of 23%, against a bar of 9% and 39% for predicting no change", "least_change_taken_as_resolved": "26%"}, "mean bond length": {"bar": "missed, with an error in a change of 2.7% among films, against a bar of 2% and 22% for predicting no change", "least_change_taken_as_resolved": "4%"}, "mean coordination number": {"bar": "missed, with an error in a change of 13% (15% among films), against a bar of 10% and 69% for predicting no change", "least_change_taken_as_resolved": "17%"}}}, "atoms_in_the_cell": {"Al": 32, "Nb": 6, "O": 63}, "density_g_per_cm3": 3.627, "youngs_modulus_gpa": 148.873, "mean_coordination": 4.868, "mean_bond_length_angstrom": 1.858, "formation_energy_ev_per_atom": -3.148, "bulk_modulus_gpa": 109.05, "shear_modulus_gpa": 58.498, "failures": [], "structure_from_the_learned_potential": {"cubic_cell_side_angstrom": 10.394, "positions_angstrom": {"Al": [[9.913, 8.832, 9.209], [3.967, 2.379, 4.036], [1.594, 0.252, 4.564], [4.392, 4.249, 6.622], [9.118, 0.208, 3.546], [5.933, 0.225, 2.698], [5.861, 0.085, 10.101], [0.084, 5.296, 3.784], [0.242, 8.19, 3.502], [10.216, 4.445, 7.318], [5.079, 6.922, 5.346], [1.271, 2.834, 9.281], [3.023, 0.38, 9.454], [7.714, 8.542, 1.878], [0.237, 0.456, 0.603], [4.437, 2.991, 9.084], [3.34, 5.069, 3.567], [7.307, 4.136, 8.242], [1.408, 6.029, 8.889], [3.734, 3.882, 1.097], [6.91, 4.236, 0.763], [7.171, 5.094, 3.671], [9.775, 2.787, 1.729], [8.142, 6.236, 5.835], [9.647, 8.964, 6.145], [2.01, 9.136, 7.28], [1.585, 6.612, 5.803], [4.565, 10.178, 5.487], [0.053, 2.822, 4.718], [7.244, 6.975, 9.65], [10.066, 7.316, 0.927], [2.61, 1.809, 6.697]], "Nb": [[4.304, 7.503, 8.139], [4.965, 6.944, 1.853], [8.703, 1.482, 8.24], [3.176, 9.973, 2.188], [7.134, 1.834, 5.018], [6.915, 9.203, 7.474]], "O": [[10.297, 10.036, 4.828], [2.688, 7.664, 6.672], [7.339, 5.204, 9.696], [8.768, 5.763, 4.153], [4.699, 0.354, 1.273], [8.29, 7.247, 0.818], [3.341, 3.415, 2.719], [1.664, 9.23, 3.29], [3.147, 6.41, 9.092], [5.067, 8.495, 6.26], [4.58, 1.203, 9.287], [0.296, 7.103, 9.688], [8.598, 10.256, 6.95], [8.236, 3.543, 1.638], [0.885, 5.916, 7.209], [10.199, 2.644, 7.755], [3.568, 8.251, 1.593], [2.606, 10.15, 5.987], [7.634, 2.386, 6.783], [5.298, 3.555, 0.274], [0.268, 6.697, 2.466], [9.029, 1.815, 4.509], [3.186, 3.311, 7.514], [8.229, 8.318, 8.877], [9.094, 8.864, 2.946], [0.333, 8.902, 7.577], [7.877, 2.78, 9.293], [4.369, 5.995, 6.701], [6.322, 7.915, 2.742], [4.103, 1.574, 5.692], [6.26, 7.108, 8.004], [8.471, 5.096, 7.218], [10.299, 9.064, 0.625], [6.213, 0.197, 6.127], [4.256, 6.604, 3.855], [6.294, 5.263, 2.159], [5.649, 7.126, 0.144], [8.168, 7.966, 6.204], [0.667, 4.469, 9.073], [0.351, 2.295, 0.31], [5.433, 9.122, 8.891], [9.828, 0.3, 9.338], [9.879, 1.006, 2.166], [7.104, 0.346, 8.814], [1.978, 1.277, 8.345], [5.591, 3.812, 7.891], [0.196, 3.629, 3.086], [3.012, 9.168, 8.695], [6.552, 6.054, 5.097], [10.344, 4.31, 5.532], [2.891, 3.242, 10.082], [4.611, 9.762, 3.718], [4.088, 4.026, 4.908], [3.554, 5.549, 1.685], [7.02, 3.58, 4.53], [2.108, 0.228, 0.599], [0.233, 7.588, 5.173], [1.347, 1.881, 5.407], [1.817, 5.639, 4.337], [5.577, 1.783, 3.552], [7.384, 0.205, 3.755], [6.947, 10.002, 1.171], [2.722, 1.068, 3.425]]}}, "structure_relaxed_by_dft": {"cubic_cell_side_angstrom": 10.36, "positions_angstrom": {"Al": [[9.896, 8.794, 9.187], [3.956, 2.379, 4.015], [1.591, 0.246, 4.553], [4.36, 4.247, 6.591], [9.08, 0.201, 3.555], [5.928, 0.202, 2.694], [5.864, 0.104, 10.069], [0.079, 5.284, 3.783], [0.238, 8.153, 3.505], [10.187, 4.442, 7.311], [5.057, 6.921, 5.316], [1.233, 2.817, 9.235], [3.031, 0.38, 9.44], [7.7, 8.517, 1.855], [0.242, 0.445, 0.616], [4.407, 2.991, 9.039], [3.319, 5.056, 3.535], [7.29, 4.068, 8.163], [1.418, 5.991, 8.889], [3.699, 3.86, 1.078], [6.881, 4.219, 0.735], [7.138, 5.08, 3.647], [9.734, 2.77, 1.725], [8.11, 6.222, 5.809], [9.617, 8.94, 6.133], [2.014, 9.121, 7.273], [1.598, 6.586, 5.797], [4.548, 10.15, 5.481], [0.044, 2.823, 4.71], [7.222, 6.935, 9.583], [10.035, 7.278, 0.925], [2.594, 1.809, 6.676]], "Nb": [[4.294, 7.468, 8.144], [4.933, 6.919, 1.814], [8.693, 1.464, 8.222], [3.166, 9.933, 2.193], [7.096, 1.837, 5.027], [6.886, 9.166, 7.446]], "O": [[10.271, 9.996, 4.815], [2.691, 7.65, 6.666], [7.307, 5.165, 9.628], [8.73, 5.743, 4.128], [4.699, 0.329, 1.256], [8.258, 7.207, 0.803], [3.316, 3.393, 2.699], [1.67, 9.179, 3.297], [3.16, 6.344, 9.086], [5.057, 8.486, 6.238], [4.582, 1.208, 9.244], [0.319, 7.097, 9.658], [8.582, 10.259, 6.897], [8.186, 3.513, 1.635], [0.937, 5.867, 7.204], [10.213, 2.638, 7.74], [3.528, 8.214, 1.555], [2.613, 10.121, 5.972], [7.61, 2.451, 6.803], [5.265, 3.551, 0.258], [0.265, 6.665, 2.464], [8.99, 1.807, 4.524], [3.149, 3.318, 7.483], [8.218, 8.287, 8.836], [9.049, 8.821, 2.961], [0.337, 8.874, 7.557], [7.869, 2.757, 9.278], [4.358, 5.991, 6.675], [6.271, 7.937, 2.686], [4.092, 1.585, 5.674], [6.264, 7.093, 7.939], [8.45, 5.096, 7.19], [10.254, 9.029, 0.649], [6.177, 0.234, 6.151], [4.241, 6.591, 3.82], [6.265, 5.258, 2.132], [5.599, 7.073, 0.082], [8.13, 7.96, 6.171], [0.628, 4.464, 9.097], [0.33, 2.273, 0.307], [5.438, 9.094, 8.879], [9.832, 0.284, 9.305], [9.855, 0.995, 2.183], [7.115, 0.347, 8.791], [1.986, 1.246, 8.31], [5.551, 3.805, 7.851], [0.183, 3.617, 3.079], [3.022, 9.125, 8.688], [6.525, 6.054, 5.063], [10.308, 4.314, 5.519], [2.86, 3.207, 10.037], [4.591, 9.731, 3.71], [4.071, 4.024, 4.878], [3.515, 5.528, 1.661], [6.978, 3.58, 4.529], [2.103, 0.226, 0.603], [0.228, 7.548, 5.176], [1.339, 1.877, 5.386], [1.812, 5.628, 4.323], [5.564, 1.771, 3.529], [7.351, 0.192, 3.79], [6.972, 10.005, 1.167], [2.707, 1.064, 3.41]]}}, "run_times": ["melt and quench on the learned potential PET-MAD-S 1.6 (with VASP's single points, to correct its pressure), 6 runs (96 to 102 atoms): 7,277 to 11,031 s each on 4 vCPUs (AMD EPYC).", "r²SCAN+rVV10 relaxation in VASP, 6 runs (96 to 102 atoms): 221 to 695 s each on 16 vCPUs (AMD EPYC, Intel Xeon).", "r²SCAN response to a field in VASP, 4 runs (96 to 102 atoms): 543 to 1,740 s each on 16 vCPUs (AMD EPYC, Intel Xeon).", "r²SCAN+rVV10 force constants in VASP, 4 runs (96 to 102 atoms): 363 to 715 s each on 16 vCPUs (AMD EPYC, Intel Xeon).", "r²SCAN+rVV10 elastic constants in VASP, 6 runs (96 to 102 atoms): 604 to 994 s each on 16 vCPUs (AMD EPYC, Intel Xeon).", "HSE06 levels in VASP, 4 runs (96 to 102 atoms): 122 to 198 s each on 16 vCPUs (AMD EPYC, Intel Xeon).", "r²SCAN optical spectrum in VASP, 4 runs (96 to 102 atoms): 455 to 905 s each on 16 vCPUs (AMD EPYC)."]}